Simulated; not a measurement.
{"formula": "SnTeO4", "space_group": "Pnc2", "property": "Bader charges", "method": {"name": "r²SCAN, with Bader's analysis of the density", "program": "our DFT code", "known_error": "In our tests on over 100 crystals, our DFT code's and VASP's mean charges of an element differed by 0.01 e in the median, and by about 0.3 e at most, in perchlorates, where our DFT code's match a calculation with all the electrons."}, "notes": ["A Bader charge is not an oxidation state: in a salt it's usually smaller, and in an alloy it also counts how the atoms share the space.", "Our own script averages the atoms' charges, and gives any maximum of the density on a bond between two like atoms of a non-metal or metalloid to those atoms.", "The values leave out spin–orbit coupling.", "The remaining notes are on the crystal's structure and ground state.", "The gap in r²SCAN is typically 20 to 30% too narrow, by our tests."], "values": {"mean_charges_e": {"Sn": 2.57, "Te": 2.47, "O": -1.26}, "mean_basin_volumes_Å3": {"Sn": 10.5, "Te": 14.6, "O": 13.7}}, "structure": {"cell": {"a": 5.33, "b": 5.251, "c": 5.706}, "sites": [["Sn", "2a", 0, 0, 0], ["Te", "2b", 0.5, 0, 0.3331], ["O", "4c", 0.165, 0.2403, 0.2724], ["O", "4c", 0.3206, 0.6827, 0.5883]], "relaxed_in": "r²SCAN", "starting_structure": "a calculated one from the Alexandria database"}, "ground_state": {"method": "r²SCAN", "program": "our DFT code", "energy_above_hull_meV_per_atom": 119, "magnetic_order": "none"}, "run_times": {"this_property": ["Our DFT code, r²SCAN single point with Bader charges (12 atoms, 250 k-points): 21 s on 4 vCPUs (AMD EPYC)."]}}